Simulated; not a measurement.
{"formula": "Sr2Cu2O5", "space_group": "Pbam", "property": "vacancy", "of": {"defect": "O vacancy", "site": ["O", "4h", 0.0105, 0.732, 0.5], "charge": 0}, "method": {"name": "r²SCAN supercell, relaxed in a fixed cell", "program": "dft", "known_error": "In 25 pure metals the vacancy's energy was 0.3 eV from the measured one on average and up to 1.1 eV off, and O's in twelve oxides 0.8 eV and up to 1.9; no alloy or metallic compound was checked, and of magnetic compounds only two oxides, whose O vacancies were 0.3 and 0.9 eV too high."}, "notes": ["It is in a supercell of 108 atoms that repeats every 11.0 Å.", "In the compound the chemical potential of O is at most its element's, and wherever it is lower, the vacancy costs less by as much.", "An element's sites are numbered in the order in which the structure lists them."], "caution": "Some of these results are doubtful; see the notes after them.", "values": {"formation_energy_with_its_atom_put_in_its_element_eV": 0.45, "the_same_with_no_atom_moved_eV": 1.36, "element_as": "O₂ molecules", "change_of_net_moment_muB": null}, "structure": {"cell": {"a": 5.481, "b": 10.898, "c": 3.695}, "sites": [["Sr", "4g", 0.2168, 0.1348, 0], ["Cu", "4h", 0.2436, 0.3783, 0.5], ["O", "2b", 0, 0, 0.5], ["O", "4g", 0.2022, 0.4027, 0], ["O", "4h", 0.0105, 0.732, 0.5]], "relaxed_in": "r²SCAN", "starting_structure": "a calculated one from the Materials Project"}, "ground_state": {"method": "r²SCAN", "program": "dft", "energy_above_hull_meV_per_atom": 55, "magnetic_order": "none"}, "notes_on_the_results": {"notes": ["Of the sites that DFT relaxed, the cheapest is O3.", "Relaxing moves the nearest atoms: 2 Cu by 0.10 Å outwards on average.", "A learned potential (PET-OMat) gave DFT its first guesses, and found no other low minimum by pushing the atoms around this vacancy. Also relaxed: O1, 0.22 eV higher (its largest move is O's 0.27 Å); O2, 0.27 eV higher (its largest move is O's 0.23 Å). That comparison is only on the relaxation's coarser k-points.", "It came out with a moment of 1.0 μB, which isn't settled, since r²SCAN gives false moments to some non-magnetic metals.", "The remaining notes are on the crystal's structure and ground state.", "Learned potentials relaxed some other structures of this formula and put them higher, and DFT didn't calculate them, so one may still be lower.", "By the formula's charges, there are holes on its Cu or its anions, which r²SCAN may spread too far. So the real crystal may have moments or a gap, as most other salts with such holes do in our calculations."]}, "run_times": {"this_property": ["The learned potential PET-OMat, relaxations of a supercell with a vacancy (107 atoms, 3 defect positions): 48 s on 16 vCPUs (Intel Xeon).", "r²SCAN relaxation in a fixed cell, 5 runs (3×3×3 k-mesh, 5 steps): from 69 s (107 atoms) to 6.4 min (107 atoms, spin-polarised) on 16 vCPUs (AMD EPYC), summing to 16 min.", "r²SCAN single point, 11 runs: from 19 s (18 atoms, 864 k-points) to 4.8 min (107 atoms, 3×3×3 k-mesh, spin-polarised) on 16 vCPUs (AMD EPYC), summing to 33 min.", "r²SCAN single point (18 atoms, 162 k-points): 21 s on 4 vCPUs (AMD EPYC).", "r²SCAN single point (107 atoms, 144 k-points, spin-polarised): 12 min on 32 vCPUs (AMD EPYC).", "Together these used 20 vCPU-hours.", "Its runs, timed or not, include those on the perfect crystal, but not any shared ones behind its element's energy."]}}